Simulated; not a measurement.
{"formula": "Ti3NbN4", "space_group": "Pm-3m", "property": "dilute substitutional solute", "of": {"solute": "In"}, "method": {"name": "r²SCAN supercell, relaxed in a fixed cell and corrected for its strain", "program": "dft", "known_error": "In pure non-magnetic metals, plain r²SCAN missed 22 measured heats of solution by 0.13 eV on average and up to 0.5, 32 changes of volume by 0.6 Å³ and up to 3.8, with transition metals' the worst, and 18 bindings with a vacancy by 0.07 eV and up to 0.2, and all three heats at saturation were 0.3 to 0.7 eV too high; no compound was checked."}, "notes": ["One atom of In took the place of one of Nb or Ti or N in a supercell of 72 atoms that repeats every 9.6 Å, and the atoms were relaxed in the fixed cell. Each of four unlike sites was calculated.", "No site between the atoms was calculated. Each relaxation kept its starting symmetry, so a lower form with less would have been missed. Zero-point motion and the entropy of vibrations are left out.", "An element's sites are numbered in the order in which the structure lists them."], "structure": {"cell": {"a": 4.285}, "sites": [["Ti", "3c", 0, 0.5, 0.5], ["Nb", "1a", 0, 0, 0], ["N", "1b", 0.5, 0.5, 0.5], ["N", "3d", 0.5, 0, 0]], "relaxed_in": "r²SCAN", "starting_structure": "an ordered model of a disordered alloy, made by putting other elements into a structure from the Materials Project or the Crystallography Open Database and relaxing it with the learned potential PET-OMat"}, "values": {"replaces": "Nb", "heat_of_solution_from_its_element_eV": 2.49, "chemical_potential_of_the_replaced_atom_for_that_heat_from_its_element_eV": -1.65, "heat_of_solution_at_saturation_eV": 2.49, "change_of_volume_Å3_per_solute_atom": 4.1}, "ground_state": {"method": "r²SCAN", "program": "dft", "energy_above_hull_meV_per_atom": 61, "magnetic_order": "none"}, "notes_on_the_results": {"notes": ["Its heat of solution on Nb is 2.49 eV, counted from tetragonal In (space group I4/mmm). That is for the growth of the host that favours the solute most, with a chemical potential, counted from the element at 0 K, of −1.65 eV for Nb, in equilibrium with N₂ gas at 1000 K and 1 bar and solid TiN from the Materials Project. It would be 2.84 eV on Ti, 8.01 eV on N1 and 9.09 eV on N2, in the growth that favours each. So those differences aren't site preferences. In a growth in which the host is poorest in Nb, the In prefers the site of Nb to that of Ti by 0.34 eV. In a growth in which the host is poorest in Ti, the In prefers the site of Nb to that of Ti by 0.34 eV. In a growth in which the host is poorest in N, the In prefers the site of Nb to that of Ti by 0.34 eV. None of the compounds of In that were calculated would form first in that growth, so the heat at saturation is the same. The higher that is, the less dissolves. The host lies 61 meV per atom above its competing phases, which set the chemical potentials. Its own atoms' are on average that much higher, and one element's may be several times that, which would shift the heats.", "Relaxing moves the nearest atoms: 6 N by 0.04 Å outwards on average. By the cell's stress and the host's bulk modulus, each atom of In would swell the crystal by 4.1 Å³, or 42% of a mean atom's volume. For the fixed cell's strain, 0.01 eV has been taken off its energy there. No moment was put on the solute."]}, "run_times": {"this_property": ["Choice of a supercell: 3 s on 16 vCPUs (Intel Xeon).", "r²SCAN single point, 11 runs: from 18 s (8 atoms, 1,944 k-points) to 3.0 min (72 atoms, 6×6×6 k-mesh) on 16 vCPUs (AMD EPYC), summing to 12 min.", "r²SCAN relaxation in a fixed cell, 8 runs (72 atoms, 3×3×3 k-mesh): from 23 s (5 steps) to 58 s (8 steps) on 16 vCPUs (AMD EPYC), summing to 5.3 min.", "Together these used 4.7 vCPU-hours.", "Its runs, timed or not, include those on the perfect crystal, but not any shared ones behind its elements' energies and its competing phases."]}}